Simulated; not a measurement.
{"formula": "BiScF6", "space_group": "R-3", "property": "electronic permittivity and Born charges", "method": {"name": "HSE06 perturbation theory, with the ions held, on the structure from r²SCAN", "program": "dft", "known_error": "In our tests of HSE06 on 19 crystals without moments, the electronic permittivity was typically 2% from the measured one, and at worst 35% too low."}, "notes": ["The indices and the reflectance, at normal incidence, hold well below the gap and above the vibrations, and the polarisability is by Clausius and Mossotti's relation. A single permittivity is a mean over directions, and the single index and the reflectance follow from the mean electronic permittivity. The principal indices are listed lowest first, and the birefringence is their spread.", "Tensors have x along a and y in the plane of a and b, and a Born tensor is that of the atom at its site's listed position, with a row for each direction of the field.", "The structure's stability wasn't tested in HSE06.", "The values leave out spin–orbit coupling.", "The remaining notes are on the crystal's structure and ground state.", "Without spin–orbit coupling, the gap in r²SCAN of a compound of Pb, Bi or Po can be far wider than the real one, as it is in PbTe and Bi₂Te₃.", "With spin–orbit coupling a gap in r²SCAN is usually too narrow, so it needn't be nearer the real one than the gap without."], "values": {"electronic_permittivity": 2.3, "refractive_index": 1.52, "principal_refractive_indices": [1.513, 1.513, 1.528], "birefringence": 0.015, "reflectance_below_the_gap": 0.042, "electronic_polarisability_Å3_per_formula_unit": 10.2, "electronic_permittivity_tensor": [[2.29, 0, 0], [0, 2.29, 0], [0, 0, 2.33]], "born_charges_e": [{"site": "Bi", "mean": 4.22, "tensor": [[4.18, -0.29, 0], [0.29, 4.18, 0], [0, 0, 4.32]]}, {"site": "Sc", "mean": 4.06, "tensor": [[3.97, 0.51, 0], [-0.51, 3.97, 0], [0, 0, 4.22]]}, {"site": "F", "mean": -1.38, "tensor": [[-1.76, -0.61, 0.99], [-0.54, -0.95, 0.51], [0.98, 0.52, -1.42]]}]}, "structure": {"cell": {"a": 5.719, "c": 14.936}, "sites": [["Bi", "3a", 0, 0, 0], ["Sc", "3b", 0, 0, 0.5], ["F", "18f", 0.0215, 0.4123, 0.2451]], "relaxed_in": "r²SCAN", "starting_structure": "a calculated one from the Alexandria database"}, "ground_state": {"method": "r²SCAN", "program": "dft", "energy_above_hull_meV_per_atom": 60, "magnetic_order": "none"}, "run_times": {"this_property": ["HSE06 single point (8 atoms, 16 k-points): 7 s on 16 vCPUs (Intel Xeon).", "HSE06 DFPT permittivity and Born charges with their ground state (8 atoms, 16 k-points, 32-point k-mesh for the field's response in a reduced basis, 384-point k-mesh for the sum of the electric susceptibility, 3×3×3 k-mesh for the exact exchange in that response): 10 min on 32 vCPUs (Intel Xeon).", "Together these used 5.6 vCPU-hours."]}}